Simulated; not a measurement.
{"formula": "VMn2Zn", "space_group": "P4/mmm", "property": "relaxed structure and formation energy", "method": {"name": "r²SCAN", "program": "dft", "known_error": "On magnetic metals in our tests, it missed measured formation enthalpies by 0.08 eV per atom and volumes by 2% on average. Its competing phases and elements may have used any of our builds. Put on one zero, their energies agreed within 0.13 meV per atom in nine of ten, but about one magnetic run in fifty ended in another state."}, "notes": ["A learned potential took the relaxation's first steps, and DFT finished it. No distortion of lower symmetry was looked for, except any that an order of spins or orbitals brings, so the crystal may be unstable against one.", "The hull is built from a list of measured and predicted phases of these elements, in the same method. Most of those were relaxed by a learned potential and then loosely by DFT, which in a few left the potential's cell as it was.", "In our tests the cohesive energies of 22 transition metals missed by 0.4 eV per atom on average, and a compound carries its elements' errors in proportion.", "The states at the Fermi level are averaged over about 0.1 eV.", "The formation energy is relative to bcc V, antiferromagnetic δ-Mn (lower in r²SCAN than its usual form) and hcp Zn.", "r²SCAN can give a metal moments that are too large, or that the real one lacks, and can choose the wrong order.", "r²SCAN's large moments on Mn made several metals' volumes over 5% too large in our tests."], "values": {"formation_energy_eV_per_atom": -0.164, "energy_above_hull_meV_per_atom": 90, "cohesive_energy_eV_per_atom": 3.31, "band_gap_eV": 0.0, "states_at_fermi_level_per_eV_per_atom": 0.6, "unenhanced_sommerfeld_coefficient_mJ_per_K2_per_mol_of_atoms": 1.41, "density_g_per_cm3": 6.84, "volume_Å3_per_atom": 13.74, "magnetic_order": "ferrimagnetic", "kind_of_order_is_decided_in_this_method": true, "net_moment_μB_per_formula_unit": 3.74, "dimensions_of_bonding": 3, "is_polar": false, "nearest_neighbours_Å": {"Mn–Zn": 2.61, "V–Mn": 2.61}, "neighbours": {"V": "8 Mn at 2.61 Å, 4 Zn at 2.98 Å and 2 V at 3.09 Å", "Mn": "4 V at 2.61 Å, 4 Zn at 2.61 Å and 4 Mn at 2.98 Å", "Zn": "8 Mn at 2.61 Å and 4 V at 2.98 Å"}, "shortest_distances_of_other_pairs_Å": {"Zn–Zn": 3.09}, "lowest_mixture_of_other_formulas": [{"formula": "VMn", "space_group": "Pm-3m", "share_of_atoms": 0.5, "formation_energy_eV_per_atom": -0.224, "structure_is_from": "the Materials Project"}, {"formula": "MnZn", "space_group": "Pm-3m", "share_of_atoms": 0.5, "formation_energy_eV_per_atom": -0.111, "structure_is_from": "the Materials Project"}], "energy_above_that_mixture_meV_per_atom": 4}, "structure": {"cell": {"a": 4.22, "c": 3.085}, "sites": [["V", "1a", 0, 0, 0], ["Mn", "2e", 0, 0.5, 0.5], ["Zn", "1c", 0.5, 0.5, 0]], "relaxed_in": "r²SCAN", "before_relaxation": {"source": "a calculated one from the Alexandria database", "space_group": "P4/mmm", "cell": {"a": 4.046, "c": 3.105}, "sites": [["V", "1a", 0, 0, 0], ["Mn", "2e", 0, 0.5, 0.5], ["Zn", "1c", 0.5, 0.5, 0]]}}, "notes_on_the_results": {"notes": ["The crystal lies 90 meV per atom above another structure of this formula, one from our own calculations in space group P4/mmm too but with its atoms arranged differently. That structure has a formation energy of −0.254 eV per atom and 14.0 Å³ per atom, and is listed with 4 atoms in its primitive cell. On its own mesh of k-points, that structure's gap is zero in r²SCAN."]}, "run_times": {"relaxation_and_ground_state": ["The learned potential PET-OMat, first guess at the structure, which DFT may not use (4 atoms): 12 s on 4 vCPUs (AMD EPYC).", "r²SCAN single point (4 atoms, 160 k-points, spin-polarised): 4 s on 4 vCPUs (AMD EPYC).", "r²SCAN relaxation (4 atoms, 768 k-points, spin-polarised, 8 steps): 12 s on 4 vCPUs (AMD EPYC).", "r²SCAN relaxation, 5 runs (spin-polarised): from 5 s (8 atoms, 7×7×7 k-mesh, 2 steps) to 28 s (8 atoms, 378 k-points, 10 steps) on 16 vCPUs, summing to 75 s.", "r²SCAN single point, 10 runs (spin-polarised, light settings): from 4 s (4 atoms, 588 k-points) to 13 s (8 atoms, 288 k-points) on 4 vCPUs (AMD EPYC), summing to 67 s.", "r²SCAN single point (8 atoms, 792 k-points, spin-polarised): 14 s on 16 vCPUs (Intel Xeon).", "r²SCAN single point with band energies (4 atoms, 3,630 k-points, bands at 354 k-points, spin-polarised): 11 s on 16 vCPUs (Intel Xeon).", "Together these used 33 vCPU-minutes."]}}